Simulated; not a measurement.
{"formula": "C16H28Cl6MnN4", "space_group": "P-1", "property": "magnetic ground state among collinear orders", "method": {"name": "r²SCAN+rVV10", "program": "dft", "known_error": "On insulators without a U in our tests, it told rightly whether a magnet has a net moment or is an antiferromagnet in 124 of 135, missed measured ordered moments by 0.4 μB on average, and gave an order to 9 of 22 that really have none. Its competing phases and elements may have used any of our builds. Put on one zero, their energies agreed within 0.13 meV per atom in nine of ten, but about one magnetic run in fifty ended in another state."}, "notes": ["The moments are spins alone, and a site's is that within a sphere whose radius is about 0.4 of its atom's shortest bond.", "Without a U, the gap in r²SCAN+rVV10 of a compound with moments on an open d shell can be several times too narrow."], "caution": "Some of these results are doubtful; see the notes after them.", "structure": {"cell": {"a": 7.429, "b": 8.263, "c": 10.434, "alpha": 101.92, "beta": 99.7, "gamma": 112.48}, "sites": [["N", "2i", 0.1769, 0.4127, 0.8314], ["N", "2i", 0.4203, 0.9712, 0.8162], ["H", "2i", 0.0891, 0.4134, 0.2546], ["H", "2i", 0.1071, 0.2799, 0.8357], ["H", "2i", 0.0922, 0.8795, 0.5305], ["H", "2i", 0.1196, 0.4929, 0.8841], ["H", "2i", 0.206, 0.321, 0.637], ["H", "2i", 0.2479, 0.5532, 0.6885], ["H", "2i", 0.2671, 0.9283, 0.805], ["H", "2i", 0.3286, 0.4688, 0.8815], ["H", "2i", 0.3612, 0.9364, 0.287], ["H", "2i", 0.3792, 0.2202, 0.4192], ["H", "2i", 0.4393, 0.5029, 0.3759], ["H", "2i", 0.433, 0.1219, 0.6782], ["H", "2i", 0.4672, 0.8759, 0.8417], ["H", "2i", 0.4944, 0.0879, 0.8981], ["Mn", "1a", 0, 0, 0], ["C", "2i", 0.0663, 0.6408, 0.3851], ["C", "2i", 0.1504, 0.4146, 0.6869], ["C", "2i", 0.1654, 0.5349, 0.3423], ["C", "2i", 0.1685, 0.7964, 0.4974], ["C", "2i", 0.3642, 0.5855, 0.4119], ["C", "2i", 0.3673, 0.8459, 0.5692], ["C", "2i", 0.4652, 0.7395, 0.5256], ["C", "2i", 0.4749, 0.0125, 0.6915], ["Cl", "2i", 0.0111, 0.0218, 0.244], ["Cl", "2i", 0.1419, 0.7644, 0.9953], ["Cl", "2i", 0.3696, 0.2659, 0.0726]], "relaxed_in": "r²SCAN+rVV10", "starting_structure": "a measured one from the Crystallography Open Database"}, "values": {"magnetic_order": "ferromagnetic", "kind_of_order_is_decided_in_this_method": false, "net_moment_μB_per_formula_unit": 5.0, "magnetisation_T": 0.1, "site_moments_μB": {"Mn": 4.43}, "list_of_orders": [{"order": "spins opposed in all of the Mn–Mn pairs at 7.43 Å, all at 8.26 Å and none at 10.43 Å", "energy_meV_per_magnetic_atom": -0.3}, {"order": "spins opposed in all of the Mn–Mn pairs at 7.43 Å, all at 8.26 Å and all at 10.43 Å", "energy_meV_per_magnetic_atom": -0.3}, {"order": "spins opposed in all of the Mn–Mn pairs at 7.43 Å, none at 8.26 Å and none at 10.43 Å", "energy_meV_per_magnetic_atom": -0.3}, {"order": "spins opposed in all of the Mn–Mn pairs at 7.43 Å, none at 8.26 Å and all at 10.43 Å", "energy_meV_per_magnetic_atom": -0.3}, {"order": "parallel spins", "energy_meV_per_magnetic_atom": 0}]}, "ground_state": {"method": "r²SCAN+rVV10", "program": "dft", "energy_above_hull_meV_per_atom": 107}, "notes_on_the_results": {"notes": ["By their coarse meshes of k-points, the list's energies can be several meV off.", "The magnetic order is undecided, since the lowest states are too close to rank with confidence. One of them has opposed spins and no net moment, and the values are for another. The spins lie 7.4 Å or more apart and hardly couple, so they would be paramagnetic at all but the lowest temperatures.", "No state is clearly lower than this one, of those found from eight collinear starts. The list's distances and energies, per Mn, are from rougher runs with fewer k-points, on the structure relaxed from parallel spins. With the full k-points, and relaxed only where that promised a gain, the best other state lies 0.3 meV per Mn lower. That is so slight that parallel spins are shown by convention. The list leaves out further states, from −0.1 up.", "Holding a net 1 μB per Mn in place of 5 costs 2.2 eV with no atom moved, so that wasn't relaxed. Holding a net 3 μB per Mn in place of 5 costs 1.9 eV with no atom moved, so that wasn't relaxed."]}}